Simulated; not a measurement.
{"formula": "BaZr(AsO4)2", "space_group": "C2/m", "property": "Seebeck coefficient against doping and temperature", "of": {"carriers": "holes"}, "method": {"name": "Boltzmann equation at a constant relaxation time, on HSE06's bands with spin–orbit coupling, as our own script fitted them to its levels and r²SCAN's", "program": "The DFT code and BoltzTraP2 26.3.1", "known_error": "In our only tests with gaps over 1 eV in r²SCAN, on three oxides and TiCoSb, whose gaps reach 2.2 eV, it fell short of all 14 measured coefficients, typically by a third."}, "notes": ["BoltzTraP2 interpolated the bands from 163 k-points that symmetry leaves distinct, and misses further points near the edges by about 1 meV.", "Each mass is that of one parabolic band with as many holes and the same conductivity or Seebeck coefficient.", "While one sign of carrier conducts, the coefficient depends on how the relaxation time changes with energy, and not on its length. The second set of values has scattering in proportion to the density of states, which in doped crystals missed measurements by more, nearly always falling short, and sometimes had the wrong sign.", "Doping only moves the Fermi level in the static crystal's bands, which is crude at 10²¹ per cm³. Phonon drag and polarons are left out, and whether the crystal can be so doped or so heated isn't calculated.", "The remaining notes are on the crystal's structure and ground state.", "The gap in r²SCAN is typically 20 to 30% too narrow, by our tests."], "caution": "Some of these results are doubtful; see the notes after them.", "values": {"net_doping_per_cm3": [1e+18, 1e+19, 1e+20, 1e+21], "seebeck_coefficient_microvolt_per_K": {"300 K": [727, 528, 331, 139], "600 K": [794, 595, 397, 202], "900 K": [836, 637, 439, 243]}, "seebeck_coefficient_with_scattering_by_density_of_states_microvolt_per_K": {"300 K": [682, 484, 290, 118], "600 K": [761, 562, 365, 171], "900 K": [799, 601, 403, 206]}, "seebeck_coefficient_by_axis_microvolt_per_K": {"best conducting": {"300 K": [734, 536, 339, 146], "600 K": [788, 589, 391, 191], "900 K": [816, 617, 419, 219]}, "second": {"300 K": [713, 515, 317, 120], "600 K": [784, 586, 388, 197], "900 K": [847, 649, 452, 262]}, "third": {"300 K": [729, 532, 338, 187], "600 K": [912, 714, 517, 321], "900 K": [922, 724, 525, 320]}}, "conductivity_over_relaxation_time_1e18_per_ohm_m_s": {"300 K": [0.0071, 0.071, 0.7, 6.6], "600 K": [0.0058, 0.058, 0.58, 5.5], "900 K": [0.0048, 0.048, 0.48, 4.5]}, "conductivity_over_relaxation_time_by_axis_1e18_per_ohm_m_s": {"best conducting": {"300 K": [0.013, 0.13, 1.3, 13], "600 K": [0.011, 0.11, 1.1, 10], "900 K": [0.0085, 0.085, 0.84, 7.9]}, "second": {"300 K": [0.0075, 0.075, 0.74, 6.5], "600 K": [0.0055, 0.055, 0.54, 5.0], "900 K": [0.0045, 0.045, 0.45, 4.3]}, "third": {"300 K": [0.00067, 0.0067, 0.066, 0.58], "600 K": [0.00099, 0.0099, 0.1, 1.1], "900 K": [0.0013, 0.013, 0.14, 1.4]}}, "fermi_level_below_the_valence_band_top_eV": {"300 K": [-0.16, -0.1, -0.03, 0.04], "600 K": [-0.37, -0.25, -0.13, 0.01], "900 K": [-0.6, -0.42, -0.24, -0.05]}, "conductivity_mass_in_electron_masses": {"300 K": [4.0, 4.0, 4.0, 4.3], "600 K": [4.8, 4.8, 4.9, 5.2], "900 K": [5.9, 5.9, 5.9, 6.2]}, "seebeck_mass_in_electron_masses": {"300 K": [6.1, 6.1, 6.0, 5.5], "600 K": [5.1, 5.1, 5.1, 4.9], "900 K": [4.7, 4.7, 4.7, 4.6]}, "highest_power_factor_over_relaxation_time_1e10_W_per_m_K2_s": {"300 K": 13, "600 K": 22, "900 K": 27}, "doping_at_that_power_factor_per_cm3": {"300 K": 7e+20, "600 K": 1e+21, "900 K": 1e+21}, "seebeck_coefficient_at_that_power_factor_microvolt_per_K": {"300 K": 173, "600 K": 202, "900 K": 243}, "gap_of_these_bands_eV": 5.73}, "structure": {"cell": {"a": 8.633, "b": 5.59, "c": 7.992, "beta": 93.53}, "sites": [["Ba", "2a", 0, 0, 0], ["Zr", "2c", 0, 0, 0.5], ["As", "4i", 0.3689, 0, 0.7183], ["O", "4i", 0.233, 0, 0.5587], ["O", "4i", 0.3069, 0, 0.9104], ["O", "8j", 0.0199, 0.2527, 0.3067]], "relaxed_in": "r²SCAN", "starting_structure": "a calculated one from the Materials Project"}, "ground_state": {"method": "r²SCAN", "program": "dft", "energy_above_hull_meV_per_atom": 0, "magnetic_order": "none"}, "notes_on_the_results": {"notes": ["The bands are r²SCAN's, corrected by a fit to HSE06's own levels at 43 k-points. Near the edges the fit misses a point that is left out of it by about 2 meV, on average.", "The bands have a gap of 5.73 eV, against a gap of 4.50 eV in r²SCAN with spin–orbit coupling.", "Within 0.3 eV of their top, the valence bands have maxima at the zone-boundary point k = (1, 0, 0) (one valley), at the zone-boundary point k = (0, 0, 0.5) (one valley, 0.12 eV lower), at the zone-boundary point k = (1, 0, 0) (one valley, 0.16 eV lower) and at Γ (one valley, shared by 2 bands, 0.23 eV lower). Here k is in the reciprocal axes of the conventional cell. Valleys with a barrier of under 15 meV between them count as one.", "The values without an axis are for grains of all orientations side by side. In so low a symmetry the axes are the conductivity's principal ones, which are found anew at each doping and temperature. It can conduct under 5% as well along the third as it does at best, so the coefficient there is of little use.", "The highest power factor is sought among the dopings of 10¹⁷ to 10²¹ per cm³ that give the coefficient the carriers' own sign, and leave the Fermi level within 0.5 eV of the gap. At 600 and 900 K it is still rising at one of those limits."]}, "run_times": {"this_property": ["r²SCAN+SOC single point with band energies, 3 runs (12 atoms, 48 k-points): from 9 s (bands at 11 k-points) to 41 s (bands at 134 k-points) on 16 vCPUs, summing to 78 s.", "Gaussian-process model of a hybrid's correction to the bands, 3 runs: 1 to 2 s each on 4 vCPUs (AMD EPYC), summing to 4 s.", "HSE06+SOC single point with band energies, 2 runs (12 atoms, 24 k-points, light settings): 69 s (bands at 14 k-points) and 78 s (bands at 18 k-points) on 16 vCPUs (AMD EPYC).", "BoltzTraP2, band interpolation and Boltzmann transport (12 atoms, 13 bands, 163 irreducible k-points): 4 s on 4 vCPUs (AMD EPYC).", "BoltzTraP2, band interpolation and search for valleys (12 atoms, 13 bands, 163 irreducible k-points): 2 s on 4 vCPUs (AMD EPYC).", "Together these used 61 vCPU-minutes."]}}